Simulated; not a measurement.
{"formula": "Sc2Zn", "space_group": "Cmcm", "property": "Bader charges", "method": {"name": "r²SCAN, with Bader's analysis of the density", "program": "our DFT code", "known_error": "In our tests on over 100 crystals, our DFT code's and VASP's mean charges of an element differed by 0.01 e in the median, and by about 0.3 e at most, in perchlorates, where our DFT code's match a calculation with all the electrons."}, "notes": ["Sites are numbered by element in the order of the structure's list, and are given only where an element's atoms differ by 0.05 e or more.", "A Bader charge is not an oxidation state: in a salt it's usually smaller, and in an alloy it also counts how the atoms share the space.", "Our own script averages the atoms' charges, and gives any maximum of the density on a bond between two like atoms of a non-metal or metalloid to those atoms.", "Electrons between the atoms, as in an electride, count as an atom's unless the density has a maximum there."], "caution": "The crystal's structure or ground state is in some doubt; see the notes after the results.", "values": {"mean_charges_e": {"Sc": 1.09, "Zn": -1.76}, "charges_of_unlike_sites_e": {"Sc1": 1.33, "Sc2": 0.85}, "mean_basin_volumes_Å3": {"Sc": 15.2, "Zn": 28.0}, "electrons_outside_the_atoms_per_formula_unit": 0.41}, "structure": {"cell": {"a": 3.386, "b": 15.118, "c": 4.799}, "sites": [["Sc", "4c", 0, 0.0813, 0.25], ["Sc", "4c", 0, 0.776, 0.25], ["Zn", "4c", 0, 0.4258, 0.25]], "relaxed_in": "r²SCAN", "starting_structure": "a calculated one, made by putting other elements into a structure from the Materials Project or the Crystallography Open Database and relaxing it with the learned potential PET-OMat"}, "ground_state": {"method": "r²SCAN", "program": "our DFT code", "energy_above_hull_meV_per_atom": 44, "magnetic_order": "none"}, "notes_on_the_results": {"notes": ["The density has maxima away from the nuclei, whose 0.41 electrons per formula unit belong to no atom.", "The basins leave out 5% of the cell, where the density is under 0.001 electrons per bohr³ or belongs to no atom.", "The remaining notes are on the crystal's structure and ground state.", "The crystal lies 44 meV per atom above another structure of this formula, one from OQMD in space group Pnma."]}, "run_times": {"this_property": ["Our DFT code, r²SCAN single point with Bader charges (6 atoms, 864 k-points): 29 s on 4 vCPUs (AMD EPYC)."]}}